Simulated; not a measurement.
{"step": "Ir(MeCp)(cod)* + H* → Ir(cod)* + MeCpH*", "abbreviations": {"MeCpH": "1-methylcyclopentadiene, C6H8", "MeCp": "methylcyclopentadienyl, C6H7", "cod": "1,5-cyclooctadiene, C8H12"}, "face": "Ir(111)", "about": "Part of a network of reactions for the thermal atomic layer deposition of Ir on itself. The slab was cut from the crystal at rev-vdW-DF2's lattice (a = 3.859 Å), and is 11.1 Å thick, with its lowest 67% of atoms held. In rev-vdW-DF2's tests of this slab with Cl, CO and an adatom, a finer k-mesh than the energies' moved an energy of adsorption by up to 0.02 eV (1.0%), a wider cell (where the site was the same) by 0.05 eV (2.3%), and more held layers by 0.06 eV (2.9%), where the percentages are of those energies' mean size.", "method": "Plane-wave PAW DFT in our DFT code. rev-vdW-DF2 made the structures and vibrations, from starts that learned potentials proposed, and r²SCAN+rVV10, optB88-vdW and RPBE are single points on those structures. optB88-vdW is close kin to rev-vdW-DF2, so their agreement shows little, and RPBE has no dispersion, so it binds large fragments too weakly. A star marks what is adsorbed. Each fragment is alone in its cell on a clean face, where a film that grows is crowded and rough. Energies are electronic, with no zero-point energy unless they say so. The slab is Ir150, with its lowest 100 atoms held, in a cell of 1.61 nm² by 32.5 Å, with a dipole correction. Its k-mesh is 2×2 shifted for structures and 3×3 shifted for energies, which are extrapolated from a Gaussian smearing of 0.2 eV. Each energy had a search for lower electronic states. rev-vdW-DF2's also tested for a magnet, and the other methods have spin only where it found one. Wavenumbers are with the slab held still, so by the reduced mass the stretch of a bond to one of its atoms is too low, by up to about half where that atom is much the lighter. Reactants and products are each at their lowest found, and apart, from runs that aren't among those timed here. For a metal complex that any cycle doses, a whole silane, H2, O2, O3 and N2O, that is only among the forms in which it lands from the gas. Atoms count as bonded within 1.22 times the sum of their covalent radii plus 0.1 Å, and hollows of different stacking aren't told apart.", "search": "The learned potential PET-MAD began 64 scans, and refined the lowest. Another learned potential climbed from 32 copies of the lowest tops. DFT tried 2 of the lowest paths, and a lower one may exist. Moves between sites and conformers are taken to be faster than the step. One calculator jumped between all these structures, which is the likely cause of any warning on its trajectory's energy.", "known_errors": ["Against 15 barriers of small molecules on Ru, Rh, Ir and NiAl, derived from measurements (three are those of functionals that match molecular beams, one of them RPBE), the mean absolute error was 0.41 eV (46% of the mean size) in rev-vdW-DF2, 0.50 (55%) in r²SCAN+rVV10, 0.35 (39%) in optB88-vdW and 0.16 (18%) in RPBE. On average rev-vdW-DF2 put the 7 from the gas 0.56 eV (77%) too low, the 5 splittings on the surface 0.29 eV (31%) too low and the 3 recombinations 0.28 eV (22%) too high. In rev-vdW-DF2, 29 differences between them of over 0.2 eV (0.87 on average) were 58% off, and 86% had the right sign. So rev-vdW-DF2 missed our pass mark (0.2 eV and 25%, with differences under 50% off and 85% right in sign). RPBE met it. Trends between faces are barely tested. No measured case had a halogen, a precursor or a large ligand, or was on Mo or a silicide.", "In all 26 whole reactions that were checked against tabulated enthalpies (of metal halides, carbonyls and RuO₄), all four methods put the way from the gaseous precursor to the film too far uphill, by a mean 1.6 to 1.9 eV a molecule (47% to 57% of the mean size). Their spread doesn't show this error, and how it's shared among the steps is unknown.", "A random 162 steps were searched again on PET-MAD alone, about three times as hard and from another seed. In rev-vdW-DF2 its top was over 0.1 eV lower (about 14% of a typical barrier) in 24, and that much higher in 11. Only 10 of the lower ones were converged saddles that lead to the products, and those were at most 0.5 eV lower.", "As a test of the program alone, VASP made r²SCAN+rVV10 single points on the same structures for 1099 steps of smaller fragments without spin. Its barriers differed from our DFT code's by a mean 0.004 eV (0.6% of their mean size), and by at most 0.03."], "outcome": "The top is a saddle that was converged on DFT's forces, with a negative curvature along its mode. DFT relaxations from its two sides gave the structures before and after it. Those could stop at 0.05 eV/Å, so either may be a shelf and no true minimum. It's the highest point of a path of several stages, not all of which DFT followed.", "top_above_the_reactants_eV": {"rev-vdW-DF2": 0.78, "r²SCAN+rVV10": 0.84, "optB88-vdW": 0.86, "RPBE": 0.9, "range": "0.12 eV, 14% of their mean size (0.08 eV without RPBE)"}, "reaction_energy_eV": {"rev-vdW-DF2": -2.48, "r²SCAN+rVV10": -2.68, "optB88-vdW": -2.43, "RPBE": -1.72, "range": "0.96 eV, 41% of their mean size (0.25 eV without RPBE)", "signs": "agree"}, "rates": {"about": "By transition-state theory, at kT/h over the highest in free energy of the top and the two sides, with no tunnelling, diffusion or count of equivalent paths. Where two fragments meet, a constant is per site, and is to be multiplied by both coverages. The adsorbate's atoms vibrate harmonically on a rigid slab, with imaginary modes and those under 50 cm⁻¹ raised to that, which understates the entropy of what is loosely bound.", "°C": [200, 300, 400], "forward": {"rev-vdW-DF2_zero_point_change_to_the_top_eV": -0.01, "rev-vdW-DF2_prefactor_over_the_top_at_300_°C_per_s": "2.1e+12", "log10_rate_constant_per_s": {"rev-vdW-DF2": [4.2, 5.6, 6.6], "r²SCAN+rVV10": [3.5, 5.1, 6.2], "optB88-vdW": [3.3, 4.9, 6.0], "RPBE": [2.9, 4.5, 5.7], "range": [1.3, 1.1, 0.9], "range_without_RPBE": [0.9, 0.7, 0.6]}}, "backward": {"rev-vdW-DF2_zero_point_change_to_the_top_eV": -0.18, "rev-vdW-DF2_prefactor_over_the_top_at_300_°C_per_s": "9.0e+12", "log10_rate_constant_per_s": {"rev-vdW-DF2": [-19.8, -14.0, -10.0], "r²SCAN+rVV10": [-22.6, -16.4, -12.0], "optB88-vdW": [-20.2, -14.4, -10.3], "RPBE": [-13.1, -8.5, -5.3], "range": [9.5, 7.9, 6.7], "range_without_RPBE": [2.8, 2.4, 2.0]}}}, "in_rev-vdW-DF2": {"apart": {"Ir(MeCp)(cod)*": "C to 1 Ir", "H*": "H to 1 Ir", "Ir(cod)*": "Ir to 3 Ir", "MeCpH*": "C to 1 Ir (×4)"}, "along_the_path": {"before": {"eV_against_the_top_on_the_structures_mesh": -0.56, "parting_Ir1–C6_Å": 2.23, "forming_C7–H35_Å": 2.57, "bonded": "C to 1 Ir (×3); H to 1 Ir"}, "top": {"eV_against_the_top_on_the_structures_mesh": 0.0, "parting_Ir1–C6_Å": 2.19, "forming_C7–H35_Å": 1.38, "bonded": "C to 1 Ir (×3); H to 1 Ir"}, "after": {"eV_against_the_top_on_the_structures_mesh": -0.24, "parting_Ir1–C6_Å": 2.33, "forming_C7–H35_Å": 1.11, "bonded": "C to 1 Ir (×2)"}}, "at_the_top": {"bonds_to_the_slab_Å": {"C9–Ir(s)": [2.14], "C11–Ir(s)": [2.19], "C13–Ir(s)": [2.26], "H35–Ir(s)": [1.77]}, "own_bonds_Å": {"Ir1–C6": 2.19, "C2–C6": 1.49, "C6–C7": 1.46, "C7–C9": 1.51, "Ir1–C11": 2.32, "C9–C11": 1.53, "Ir1–C13": 2.46, "C6–C13": 1.48, "C11–C13": 1.51, "Ir1–C15": 2.15, "Ir1–C17": 2.14, "C15–C17": 1.43, "C17–C19": 1.51, "C19–C22": 1.54, "Ir1–C25": 2.11, "C22–C25": 1.52, "Ir1–C27": 2.09, "C25–C27": 1.44, "C27–C29": 1.51, "C15–C32": 1.52, "C29–C32": 1.54, "C7–H35": 1.38}, "bader_charge_e": 0.16, "bader_charges_e": {"Ir1": 0.51, "C2": 0.02, "C6": -0.1, "C7": -0.05, "C9": -0.12, "C11": -0.22, "C13": -0.12, "C15": -0.09, "C17": -0.08, "C19": 0.06, "C22": 0.05, "C25": -0.08, "C27": -0.06, "C29": 0.05, "C32": 0.05}, "work_function_eV": {"clean": 5.75, "with_it": 4.14}, "d_band_centre_of_the_bonded_atoms_when_clean_eV": -2.13, "largest_move_of_a_slab_atom_Å": 0.12, "wavenumbers_cm-1": "590i 24 33 50 57 67 92 109 161 167 174 191 210 226 253 255 287 317 330 378 393 415 459 479 500 513 537 571 580 599 647 676 683 731 773 788 797 816 822 842 849 861 882 895 901 908 913 937 959 963 964 982 986 990 993 1001 1059 1073 1114 1143 1155 1166 1168 1193 1195 1212 1219 1221 1245 1281 1285 1313 1316 1339 1343 1350 1358 1400 1404 1416 1422 1424 1430 1438 1442 1467 2705 2801 2908 2910 2950 2957 2962 2964 2967 2986 2991 2996 3001 3007 3015 3015 3018 3021 3039", "structure_Å": "Ir1 0.00 0.00 4.35; C2 -1.88 -2.57 3.48; H3 -2.84 -2.10 3.76; H4 -1.53 -3.22 4.30; H5 -2.10 -3.24 2.61; C6 -0.86 -1.57 3.08; C7 0.51 -1.95 2.75; H8 1.09 -2.63 3.38; C9 1.18 -0.74 2.13; H10 2.16 -0.47 2.55; C11 0.12 0.35 2.06; H12 0.27 1.32 2.62; C13 -1.18 -0.40 2.22; H14 -2.09 0.17 2.43; C15 0.26 1.90 5.34; H16 0.14 2.70 4.61; C17 1.50 1.18 5.31; H18 2.23 1.50 4.56; C19 2.09 0.45 6.50; H20 2.53 1.17 7.22; H21 2.94 -0.15 6.12; C22 1.08 -0.48 7.19; H23 0.57 0.04 8.02; H24 1.61 -1.33 7.64; C25 0.03 -1.00 6.21; H26 0.06 -2.08 6.04; C27 -1.24 -0.35 6.00; H28 -2.07 -1.00 5.70; C29 -1.67 0.93 6.67; H30 -2.58 1.28 6.16; H31 -1.96 0.73 7.72; C32 -0.59 2.03 6.60; H33 0.06 2.00 7.49; H34 -1.07 3.02 6.60; H35 0.28 -2.88 1.75; Ir(s) 1.52 -0.99 0.03; Ir(s) 0.13 1.36 0.12; Ir(s) -1.33 -0.97 0.04; Ir(s) 0.13 -3.34 0.05"}}, "notes": ["Ir(MeCp)(cod)* is taken as it lands from the gas, with no full bond from its Ir to the slab. A form with one may be much lower, and may be the one in which it lands on another face.", "Whatever has over nine atoms other than H is in a wider cell than the rest. Each energy is taken against its own cell's clean slab."], "run_times": ["a search for a fragment's poses with the learned potential PET-MAD (184 atoms): 1,918 s on 16 vCPUs (AMD EPYC).", "a search for a step's saddles with the learned potential PET-MAD (185 atoms): 10,519 s on 16 vCPUs (AMD EPYC).", "rev-vdW-DF2 search for a saddle and its ends in our DFT code, with the learned potential PET-MAD choosing the steps (185 atoms): 7,456 s on 16 vCPUs (AMD EPYC).", "rev-vdW-DF2 relaxation of a slab in our DFT code (150 atoms): 177 s on 16 vCPUs (AMD EPYC).", "a run of our DFT code that needed more memory, 2 runs (150 to 185 atoms): 257 to 370 s each on 16 vCPUs (AMD EPYC).", "rev-vdW-DF2 single point on a slab in our DFT code, with a search for lower electronic states, 2 runs (150 to 185 atoms): 979 to 1,259 s each on 32 vCPUs (AMD EPYC).", "r²SCAN+rVV10 single point on a slab in our DFT code, with a search for lower electronic states, 2 runs (150 to 185 atoms): 796 to 1,046 s each on 16 vCPUs (AMD EPYC).", "optB88-vdW single point on a slab in our DFT code, with a search for lower electronic states, 2 runs (150 to 185 atoms): 234 to 527 s each on 16 vCPUs (AMD EPYC, Intel Xeon).", "RPBE single point on a slab in our DFT code, with a search for lower electronic states, 2 runs (150 to 185 atoms): 158 to 292 s each on 16 vCPUs (AMD EPYC).", "rev-vdW-DF2 single point on a slab in our DFT code, with a search for lower electronic states (150 atoms): 92 s on 16 vCPUs (AMD EPYC).", "searches for saddles and their ends with a learned potential, and not DFT (185 atoms): 58 s on one shared H100.", "rev-vdW-DF2 force constants of an adsorbate by finite differences in our DFT code, 6 runs (185 atoms): 2,299 to 3,915 s each on 16 vCPUs (AMD EPYC)."]}